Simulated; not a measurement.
{"step": "Si2Cl6* → SiCl2SiCl3* + Cl*", "covered_by": "C6H6*, 3 in the cell, or 1.8 a nm²", "abbreviations": {"C6H6": "benzene, C6H6"}, "face": "tetragonal MoSi₂(112)", "about": "Part of a network of reactions for the thermal atomic layer deposition of MoSi2 on itself. The slab was cut from the crystal at rev-vdW-DF2's lattice (a = 3.215, c = 7.867 Å), and is 8.3 Å thick, with its lowest 57% of atoms held and Si outermost. In rev-vdW-DF2 it had the lowest surface energy of 19 endings of 9 low-index faces that aren't polar, each in its smallest cell, at chemical potentials midway between those of the film's equilibria with its two neighbouring solids. In rev-vdW-DF2's tests of this slab with Cl, CO and an adatom, a finer k-mesh than the energies' moved an energy of adsorption by up to 0.02 eV (1.8%), a wider cell (where the site was the same) by 0.03 eV (2.3%), and more held layers by 0.09 eV (7.4%), where the percentages are of those energies' mean size. Its outer atoms shift off their symmetric places, in patterns that lie within 0.02 eV a cell of one another. The film is taken to be this form of the crystal, though it may grow in another, or be amorphous.", "method": "Plane-wave PAW DFT in our DFT code. rev-vdW-DF2 made the structures and vibrations, from starts that learned potentials proposed, and r²SCAN+rVV10, optB88-vdW and RPBE are single points on those structures. optB88-vdW is close kin to rev-vdW-DF2, so their agreement shows little. RPBE has no dispersion, so it binds large fragments too weakly, to the slab and to each other. A star marks what is adsorbed. Energies are electronic, with no zero-point energy unless they say so. PET-MAD ran with D3 dispersion. The slab is Mo32Si80, with its lowest 64 atoms held, in a cell of 1.65 nm² by 27.5 Å, with a dipole correction. Its k-mesh is 2×2 shifted for structures and 2×2 shifted for energies, which are extrapolated from a Gaussian smearing of 0.2 eV. Each energy had a search for lower electronic states. rev-vdW-DF2's also tested for a magnet, and the other methods have spin only where it found one. In a bond or a structure the slab's atoms are marked (s) and the layer's (l), and z is from the slab's highest atom under the layer alone. Atoms count as bonded within 1.22 times the sum of their covalent radii plus 0.1 Å, and hollows of different stacking aren't told apart. Wavenumbers are with the slab held still, so by the reduced mass the stretch of a bond to one of its atoms is too low, by up to about half where that atom is much the lighter. The layer is held still too, so the stretch of a heavy atom's bond to one of its light atoms can be several times too low. The layer's copies are spectators, and whatever the equation names is added to them. Every structure has that same count, which stay whole on the slab but are arranged anew, and its energy is taken against the layer alone, as its own search arranged it, which needn't be the lowest way. What is added can squeeze the spectators into the rest of a small cell, which can cost more than on a wide face at this coverage. Only a metal atom that is added, bare or in a complex, may bond to spectators, and not if one of its ligands is their like. Any other bond to one counts as another species, and so as another step. Whether such a layer would form, or last at a process's temperature, isn't tested here. Each reactant and product is at its lowest found, in a cell of its own with the whole layer. But Si2Cl6* was sought by landing the free molecule, so a lower form may lie behind a barrier. A path may pass through such a form, and the values still count from the given one.", "the_layer_alone_in_rev-vdW-DF2": {"copies_by_their_bonds": {"C to 1 Si (×2)": 3}}, "search": "The learned potential PET-MAD began 18 scans and 40 guesses with the bonds half made, tried tops in 64 further arrangements of the spectators, and refined the lowest. DFT tried 2 of its lowest paths, and a lower one may exist. Moves between sites, of the spectators too, are taken to be faster than the step.", "known_errors": ["Against 15 barriers of small molecules on Ru, Rh, Ir and NiAl, derived from measurements (three are those of functionals that match molecular beams, one of them RPBE), the mean absolute error was 0.41 eV (46% of the mean size) in rev-vdW-DF2, 0.50 (55%) in r²SCAN+rVV10, 0.35 (39%) in optB88-vdW and 0.16 (18%) in RPBE. On average rev-vdW-DF2 put the 7 from the gas 0.56 eV (77%) too low, the 5 splittings on the surface 0.29 eV (31%) too low and the 3 recombinations 0.28 eV (22%) too high. In rev-vdW-DF2, 29 differences between them of over 0.2 eV (0.87 on average) were 58% off, and 86% had the right sign. So rev-vdW-DF2 missed our pass mark (0.2 eV and 25%, with differences under 50% off and 85% right in sign). RPBE met it. Trends between faces are barely tested. No measured case had a halogen, a precursor or a large ligand, or was on Mo or a silicide.", "That check is of clean faces. Among spectators only two values were checked, water's binding among O on Ru and CO's barrier to burning among O on Rh (with 0.44 of a layer, against the measured 0.5), and the mean absolute error was 0.18 eV (20% of the mean size) in rev-vdW-DF2, 0.33 (37%) in r²SCAN+rVV10, 0.18 (21%) in optB88-vdW and 0.27 (30%) in RPBE. These are too few for a pass.", "A lower arrangement may exist. A fragment that is no step's reactant has seldom had such a start.", "Of 161 random states and tops on covered faces, a search twice as long from another seed found one lower by over 0.1 eV for 29 (18%), by 1.12 eV at most, and only a higher one for 25. It found one for 1 of the 2 that had none.", "In 14 random cases with no spin in the narrower cells, VASP's r²SCAN+rVV10 gave the saddles' heights over their two ends within 0.008 eV of this program's on average (1.0% of their mean size), and 0.04 eV at worst."], "outcome": "The top is a saddle that was converged on DFT's forces, with a negative curvature along its mode. DFT relaxations from its two sides gave the structures before and after it. Those could stop at 0.05 eV/Å, so either may be a shelf and no true minimum.", "top_above_the_reactants_eV": {"covered": {"rev-vdW-DF2": 0.63, "r²SCAN+rVV10": 0.73, "optB88-vdW": 0.65, "RPBE": 0.79, "range": "0.16 eV, 23% of their mean size (0.10 eV without RPBE)"}, "clean": {"rev-vdW-DF2": 0.31, "r²SCAN+rVV10": 0.45, "optB88-vdW": 0.3, "RPBE": 0.79}}, "top_above_the_free_molecule_eV": {"covered": {"rev-vdW-DF2": -0.11, "r²SCAN+rVV10": -0.01, "optB88-vdW": -0.33, "RPBE": 1.23, "range": "1.56 eV, 371% of their mean size (0.32 eV without RPBE)", "signs": "differ, but only by RPBE's"}, "clean": {"rev-vdW-DF2": -0.27, "r²SCAN+rVV10": -0.15, "optB88-vdW": -0.43, "RPBE": 1.16}}, "rise_of_the_top_from_the_clean_face_eV": {"rev-vdW-DF2": 0.16, "r²SCAN+rVV10": 0.14, "optB88-vdW": 0.1, "RPBE": 0.06, "range": "0.10 eV, 87% of their mean size (0.06 eV without RPBE)", "signs": "agree"}, "rates": {"about": "By transition-state theory, at kT/h over the highest in free energy of the top and the two sides, with no tunnelling, diffusion or count of equivalent paths. Where two fragments meet, a constant is per site, and is to be multiplied by both coverages. The adsorbate's atoms vibrate harmonically on a rigid slab, with imaginary modes and those under 50 cm⁻¹ raised to that, which understates the entropy of what is loosely bound. They leave out the layer's own vibrations and the entropy of its arrangements. The products apart have no energy here, so no rise to them is counted.", "°C": [200, 300, 400], "forward": {"rev-vdW-DF2_zero_point_change_to_the_top_eV": -0.02, "rev-vdW-DF2_prefactor_over_the_top_at_300_°C_per_s": "1.3e+12", "log10_rate_constant_per_s": {"rev-vdW-DF2": [5.7, 6.8, 7.6], "r²SCAN+rVV10": [4.6, 5.9, 6.8], "optB88-vdW": [5.4, 6.6, 7.5], "RPBE": [3.9, 5.4, 6.4], "range": [1.8, 1.4, 1.2], "range_without_RPBE": [1.1, 0.9, 0.8]}}, "from_the_gas": {"about": "Of an ideal gas that is trapped at every collision, and then either leaves or takes this step, on 15 sites a nm². It assumes a free way to where the path begins, which may be a ready hole in the layer, so the real chance may be orders of magnitude lower.", "collisions_per_site_and_s_at_10_Pa": [4900.0, 4500.0, 4100.0], "log10_chance_per_collision_if_the_way_in_is_free": {"rev-vdW-DF2": [-4.1, -4.1, -4.1], "r²SCAN+rVV10": [-5.2, -5.0, -4.9], "optB88-vdW": [-1.8, -2.2, -2.5], "RPBE": [-18.4, -15.9, -14.1], "range": [16.6, 13.7, 11.6], "range_without_RPBE": [3.4, 2.8, 2.4]}}}, "in_rev-vdW-DF2": {"apart": {"Si2Cl6*": "it lies clear of the slab", "Cl*": "Cl to 1 Si"}, "along_the_path": {"before": {"eV_against_the_top_on_the_structures_mesh": -0.48, "parting_Si2–Cl3_Å": 2.06, "bonded": "it lies clear of the slab"}, "top": {"eV_against_the_top_on_the_structures_mesh": 0.0, "parting_Si2–Cl3_Å": 2.1, "bonded": "no bond to the slab"}, "after": {"eV_against_the_top_on_the_structures_mesh": -0.68, "parting_Si2–Cl3_Å": 3.24, "bonded": "Si to 1 Si; Cl to 1 Si"}}, "at_the_top": {"bonds_to_the_slab_Å": "none, and the nearest contact is 3.06 Å", "own_bonds_Å": {"Cl1–Si2": 2.1, "Si2–Cl3": 2.1, "Si2–Cl4": 2.12, "Si2–Si5": 2.35, "Si5–Cl6": 2.06, "Si5–Cl7": 2.06, "Si5–Cl8": 2.06}, "bader_charge_e": -0.29, "bader_charges_e": {"Cl1": -0.73, "Si2": 2.01, "Cl3": -0.73, "Cl4": -0.71, "Si5": 2.04, "Cl6": -0.73, "Cl7": -0.72, "Cl8": -0.73}, "work_function_eV": {"the_layer_alone": 4.27, "with_it": 4.89}, "wavenumbers_cm-1": "98i 10 12 22 42 53 72 94 101 105 124 129 141 146 150 194 195 291 360 495 505 556 557 559", "to_the_nearest_spectators_Å": ["Cl4–H(l) 2.60", "Cl4–H(l) 2.62", "Cl4–H(l) 3.05"], "structure_Å": "Cl1 0.00 0.00 2.46; Si2 0.41 2.00 2.96; Cl3 2.38 2.60 2.54; Cl4 -1.12 3.46 3.01; Si5 0.62 1.73 5.28; Cl6 2.10 0.36 5.71; Cl7 1.11 3.52 6.16; Cl8 -1.15 1.05 6.08; H(l) -2.63 1.46 2.30; H(l) 0.90 4.99 2.36; H(l) -3.23 5.62 2.51"}}, "notes": ["Some of the clean face's values are from a cell of another width.", "On the clean face, the saddle's mode hardly changes the reacting Cl–Si distance, so it's mainly another motion, such as a turn, a slide or an approach to the slab.", "The two faces' tops are bound in unlike ways, so their difference includes a change of path.", "In RPBE the reactant lies above the free molecule at this structure, so barriers and rates from that state mean little there."], "doubts": ["Some of these results are doubtful; see the notes after them."], "notes_on_the_results": {"doubts": ["In rev-vdW-DF2 2 of 4 starts of Cl* didn't stay as they were. The lowest of those bonded to a spectator, or changed or pushed off one, 0.06 eV below the given state, which may be short-lived."]}, "run_times": ["a search for a fragment's layers with the learned potential PET-MAD (172 atoms): 1,796 s on 16 vCPUs (AMD EPYC).", "anneals by molecular dynamics, and relaxations with a learned potential, and not DFT (148 atoms): 67 s on one shared H100.", "relaxations with a learned potential, and not DFT (148 atoms): 3 s on one shared H100.", "rev-vdW-DF2 relaxation of a slab in our DFT code, 4 runs (148 atoms): 180 to 809 s each on 16 vCPUs (AMD EPYC).", "rev-vdW-DF2 single point on a slab in our DFT code, with a search for lower electronic states, 4 runs (148 to 156 atoms): 74 to 316 s each on 16 vCPUs (AMD EPYC, Intel Xeon).", "a search for a fragment's poses with the learned potential PET-MAD (120 atoms): 994 s on 16 vCPUs (Intel Xeon).", "a search for a step's saddles with the learned potential PET-MAD, 2 runs (120 to 156 atoms): 1,679 to 3,301 s each on 16 vCPUs (AMD EPYC).", "a search for a fragment's poses among spectators with the learned potential PET-MAD (156 atoms): 917 s on 16 vCPUs (AMD EPYC).", "rev-vdW-DF2 search for a saddle and its ends in our DFT code, with the learned potential PET-MAD choosing the steps (156 atoms): 3,066 s on 16 vCPUs (Intel Xeon).", "r²SCAN+rVV10 single point on a slab in our DFT code, with a search for lower electronic states, 2 runs (148 to 156 atoms): 122 to 464 s each on 16 vCPUs (AMD EPYC, Intel Xeon).", "optB88-vdW single point on a slab in our DFT code, with a search for lower electronic states, 2 runs (148 to 156 atoms): 43 to 66 s each on 16 vCPUs (AMD EPYC, Intel Xeon).", "RPBE single point on a slab in our DFT code, with a search for lower electronic states, 2 runs (148 to 156 atoms): 32 to 35 s each on 16 vCPUs (AMD EPYC).", "rev-vdW-DF2 force constants of an adsorbate by finite differences in our DFT code, 2 runs (156 atoms): 570 to 2,129 s each on 16 vCPUs (AMD EPYC, Intel Xeon)."]}